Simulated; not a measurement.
{"formula": "BaPd2Ga", "space_group": "P6_3/mmc", "property": "relaxed structure and formation energy", "method": {"name": "r²SCAN", "program": "dft", "known_error": "On alloys and other crystals with few anions or none in our tests, it missed measured formation enthalpies by 0.05 eV per atom and volumes by 1.5% on average. Its competing phases and elements may have used any of our builds. Put on one zero, their energies agreed within 0.13 meV per atom in nine of ten, but about one magnetic run in fifty ended in another state."}, "notes": ["A learned potential took the relaxation's first steps, and DFT finished it. No distortion of lower symmetry was looked for, except any that an order of spins or orbitals brings, so the crystal may be unstable against one.", "The hull is built from a list of measured and predicted phases of these elements, in the same method. Most of those were relaxed by a learned potential and then loosely by DFT, which in a few left the potential's cell as it was.", "In our tests the cohesive energies of 22 transition metals missed by 0.4 eV per atom on average, and a compound carries its elements' errors in proportion.", "The states at the Fermi level are averaged over about 0.1 eV.", "The formation energy is relative to bcc Ba, fcc Pd (ferromagnetic in r²SCAN, unlike the real metal; the moments lower that metal by about 10 meV per Pd atom) and α-Ga."], "structure": {"cell": {"a": 4.423, "c": 11.172}, "sites": [["Ba", "2c", "1/3", "2/3", 0.25], ["Pd", "4f", "1/3", "2/3", 0.5442], ["Ga", "2a", 0, 0, 0]], "relaxed_in": "r²SCAN", "before_relaxation": {"source": "a calculated one from the Alexandria database", "space_group": "P6_3/mmc", "cell": {"a": 4.474, "c": 11.197}, "sites": [["Ba", "2c", "1/3", "2/3", 0.25], ["Pd", "4f", "1/3", "2/3", 0.5455], ["Ga", "2a", 0, 0, 0]]}}, "values": {"formation_energy_eV_per_atom": -0.71, "energy_above_hull_meV_per_atom": 23, "cohesive_energy_eV_per_atom": 3.98, "band_gap_eV": 0.0, "states_at_fermi_level_per_eV_per_atom": 0.47, "unenhanced_sommerfeld_coefficient_mJ_per_K2_per_mol_of_atoms": 1.12, "density_g_per_cm3": 7.37, "volume_Å3_per_atom": 23.66, "magnetic_order": "none", "dimensions_of_bonding": 3, "is_polar": false, "nearest_neighbours_Å": {"Pd–Ga": 2.6, "Ba–Pd": 3.29}, "neighbours": {"Ba": "8 Pd (2 at 3.29 and 6 at 3.44 Å) and 6 Ga at 3.78 Å", "Pd": "3 Ga at 2.60 Å, 3 Pd at 2.74 Å and 4 Ba (1 at 3.29 and 3 at 3.44 Å)", "Ga": "6 Pd at 2.60 Å and 6 Ba at 3.78 Å [icosahedron]"}, "lowest_mixture_of_other_formulas": [{"formula": "BaPd3Ga2", "space_group": "Imma", "share_of_atoms": 0.75, "formation_energy_eV_per_atom": -0.776, "structure_is_from": "our own calculations"}, {"formula": "BaPd", "space_group": "P6_3/mmc", "share_of_atoms": 0.25, "formation_energy_eV_per_atom": -0.589, "structure_is_from": "the Materials Project"}], "energy_above_that_mixture_meV_per_atom": 20}, "notes_on_the_results": {"notes": ["The crystal lies 23 meV per atom above another structure of this formula, one from Alexandria in space group Pmmn. That structure has a formation energy of −0.732 eV per atom and 23.7 Å³ per atom, and is listed with 8 atoms in its primitive cell. On its own mesh of k-points, that structure's gap is zero in r²SCAN.", "No lower state came from starting with parallel spins."]}, "run_times": {"relaxation_and_ground_state": ["The learned potential PET-MAD, first guess at the structure, which DFT may not use (8 atoms): 13 s on 4 vCPUs (AMD EPYC).", "r²SCAN single point, 5 runs (8 atoms): from 9 s (50 k-points, spin-polarised) to 28 s (256 k-points, spin-polarised, light settings) on 4 vCPUs, summing to 94 s.", "r²SCAN relaxation (8 atoms, 324 k-points, 5 steps): 15 s on 4 vCPUs (AMD EPYC).", "r²SCAN single point with band energies (8 atoms, 324 k-points, bands at 120 k-points): 53 s on 4 vCPUs (Intel Xeon).", "Together these used 12 vCPU-minutes."]}}